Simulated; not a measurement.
{"material": "amorphous SiO₂/largely crystalline HfO₂ with an oxide layer of 75% Ta and 25% Pr", "family": "dipole layers between amorphous silica and largely crystalline hafnia", "design": {"dopant": "Pr", "codopant": "Ta", "share": 75}, "added_cations_1e14_per_cm2": {"Pr": 1.81, "Ta": 5.44}, "method": "Learned potentials made this structure. NEP89 quenched the two films, and PET-MAD relaxed them, and then, with every mass set to 25 u, melted the middle of the stack at 5000 K, held it at 3200 K for 4.5 ps, cooled it to 1400 K in 9 ps and then to 100 K, and relaxed it. r²SCAN in our DFT code at 500 eV (PAW, Γ point, dipole correction) then relaxed it for up to 12 steps, towards 0.12 eV/Å. Atoms tagged 0 stayed where the potentials put them, and those tagged 2 moved as one body. The undoped stacks' and crystalline oxides' values were calculated beforehand in our DFT code, with the same PAW files. A threshold shift is the vacuum step of a blank, which is the same stack with a layer of HfO₂, less this stack's. The learned potential is poor for open 4f shells, so it melted La in place of Pr, and only the DFT relaxation tells the two apart. There Pr is trivalent, with its 4f electrons held in the core, so their levels are left out of the gap.", "check_against_measurements": "This method missed its check: for six elements, differences between mean shifts were 0.32 V off, where 0.25 was allowed and predicting no change gives 0.44. That supports a large change's direction, and not its size. The other quantities are unchecked. No measured shift was compared for Pr.", "limits": "There is no silicon channel, gate metal or fixed charge, and the layer was put at the interface by hand. The potentials have no explicit long-range electrostatics. PET-MAD's energies favour large dipoles more than r²SCAN's do, so it probably exaggerates differences between layers. The slab's free faces can set its gap. The melt's height is fixed by an assumed volume for each oxide, which the added thickness mostly repeats.", "note": "This is one small glass. Its step scatters from glass to glass by 0.6 to 1.2 V, depending on the layer, so only the mean of many is a prediction. A state's shares are as our DFT code divides it among the atoms, and another division would give other shares.", "caution": "Some of these results are doubtful; see the notes after them.", "zero_of_the_shifts": "The blank only adds HfO₂ to HfO₂, which should shift nothing, yet its vacuum step lies 0.26 ± 0.05 V from that of the stack with no layer, for an unknown cause. So the zero of these shifts is unsure by about that much, and those from the blank were mostly more negative than the measured ones. This layer's mean shift is negative from the blank and positive from the stack with no layer, so the calculation doesn't show which way it moves a threshold.", "threshold_shift_of_all_cells_V": {"mean": -0.26, "standard_error": 0.074, "cells": 127, "mean_from_the_stack_with_no_layer": 0.009}, "r2SCAN": {"vacuum_step_hafnia_less_silica_eV": -0.968, "slab_gap_eV": 3.38, "highest_filled_state_shares": {"O": 0.95, "Si": 0.0, "Hf": 0.03, "Ta": 0.0, "Pr": 0.02}, "lowest_empty_state_shares": {"O": 0.35, "Si": 0.01, "Hf": 0.04, "Ta": 0.6, "Pr": 0.0}, "threshold_shift_V": -0.415, "largest_force_left_eV_per_angstrom": 0.063, "dopants": {"Pr": {"effective_coordination_number": 6.13, "oxygen_bond_angstrom": 2.431, "share_of_its_oxygens_on_Si": 0.43, "share_of_its_oxygens_on_Hf": 0.5}, "Ta": {"effective_coordination_number": 5.04, "oxygen_bond_angstrom": 1.944, "share_of_its_oxygens_on_Si": 0.21, "share_of_its_oxygens_on_Hf": 0.5}}, "Si_O_Si_bridges": 44, "oxygens_on_one_Si": 8, "O_O_bonds": 0}, "structure_from_the_learned_potentials": {"cell_angstrom": [10.5, 10.5, 30.0], "elements": "O O O O O O O O Si O Si O O O Si O Si O O Si O Si O O Si Si Si O O O Si O O O Si O Si O O O Si O O O O O O O O Si Si Si Si O Si O O O O Si O O Si O Si O Si O O O Si Si Hf O O Hf Hf O O O O Hf O O O O O Hf O Hf O O O O Hf O O Hf O Hf O Hf O O O O O O Hf O O O O Hf Hf Hf O Hf O O Hf O O O Hf O Hf O O O Hf Hf O O Hf O Hf O O O Hf O Hf O O O O O O O O O O Ta O O O O Ta Ta O Pr O Ta O Ta Pr O O Ta", "tags": "00101010110110110010100000011110010101010110100010100010111100111010101121212222121221211112112121121212221122221211212211212212212211211112121111111111111111111111111111", "positions_angstrom": [[5.346, 7.885, 5.726], [6.791, 5.822, 6.126], [8.509, 9.157, 10.085], [0.037, 2.566, 6.942], [8.008, 6.701, 11.758], [3.437, 4.273, 8.361], [7.131, 2.431, 14.652], [1.665, 0.792, 5.973], [8.414, 3.044, 13.869], [6.704, 0.402, 10.805], [1.586, 2.216, 6.736], [7.4, 4.709, 10.267], [9.194, 1.126, 10.268], [2.336, 8.826, 7.472], [7.913, 0.208, 9.762], [1.759, 3.526, 10.131], [7.77, 0.373, 6.574], [4.191, 5.452, 6.102], [7.602, 8.863, 12.592], [1.474, 7.513, 7.948], [5.223, 2.577, 12.594], [8.383, 5.905, 6.396], [7.542, 0.557, 8.17], [5.347, 9.317, 7.922], [9.937, 8.491, 6.186], [5.214, 8.133, 9.037], [2.143, 9.734, 6.111], [0.654, 5.491, 11.709], [9.203, 6.234, 15.337], [3.932, 8.234, 10.023], [9.758, 1.563, 11.708], [5.153, 6.782, 8.121], [8.458, 3.424, 8.261], [3.36, 3.971, 12.342], [2.932, 2.97, 9.176], [2.9, 1.261, 12.391], [5.375, 6.476, 6.524], [2.105, 9.742, 13.834], [8.534, 5.994, 8.021], [4.807, 10.308, 15.342], [9.028, 3.075, 6.763], [0.343, 0.585, 12.396], [10.022, 4.824, 9.668], [8.937, 9.77, 6.275], [2.242, 7.376, 12.157], [9.098, 7.178, 5.649], [3.725, 9.862, 5.67], [1.899, 6.135, 7.169], [8.588, 1.712, 12.846], [8.52, 4.809, 9.131], [7.624, 8.22, 11.084], [2.922, 4.879, 6.93], [5.168, 9.394, 6.293], [10.449, 7.977, 7.64], [1.846, 0.008, 12.418], [0.84, 8.941, 5.407], [6.36, 7.895, 10.149], [10.33, 3.054, 11.664], [2.041, 9.654, 11.067], [0.481, 4.229, 10.789], [6.382, 10.398, 5.86], [2.355, 1.893, 8.122], [2.48, 8.13, 10.707], [3.998, 2.331, 10.203], [4.851, 4.195, 13.014], [8.192, 1.866, 6.066], [3.755, 2.466, 11.794], [2.261, 3.598, 6.138], [1.59, 7.386, 9.565], [8.988, 4.465, 5.911], [0.935, 6.594, 12.816], [7.297, 5.222, 11.789], [4.009, 2.609, 24.168], [7.396, 2.855, 18.548], [2.72, 4.362, 24.538], [6.284, 9.744, 19.797], [1.343, 4.361, 23.068], [0.221, 9.611, 22.772], [8.001, 6.104, 22.578], [7.995, 9.606, 22.577], [6.641, 0.879, 20.854], [4.005, 9.609, 24.169], [9.704, 3.356, 14.792], [5.474, 6.11, 22.77], [5.16, 7.859, 24.589], [9.484, 3.852, 20.435], [2.747, 9.609, 22.586], [3.119, 3.141, 17.468], [2.426, 3.219, 19.222], [2.492, 6.155, 20.298], [8.257, 0.946, 16.651], [7.965, 7.858, 24.53], [9.416, 1.239, 20.684], [8.315, 9.713, 19.174], [1.342, 7.862, 23.07], [6.259, 7.894, 20.666], [2.714, 0.859, 24.54], [4.189, 0.024, 17.31], [1.224, 4.661, 20.971], [4.011, 6.109, 24.166], [1.773, 7.861, 21.138], [6.594, 4.361, 23.063], [4.901, 4.516, 14.554], [10.406, 7.862, 24.593], [5.162, 4.36, 24.591], [2.717, 7.862, 24.542], [4.245, 10.233, 19.44], [4.976, 2.022, 17.166], [9.254, 9.609, 24.161], [2.751, 6.113, 22.585], [0.224, 2.612, 22.772], [5.47, 9.611, 22.773], [1.193, 6.536, 16.594], [9.256, 2.61, 24.162], [6.869, 2.479, 16.735], [2.554, 9.571, 20.407], [5.157, 0.86, 24.593], [7.881, 2.621, 20.434], [7.964, 0.862, 24.526], [10.404, 0.86, 24.59], [1.389, 8.132, 17.768], [6.695, 4.336, 20.918], [7.967, 4.363, 24.539], [0.717, 6.459, 19.16], [6.587, 0.861, 23.061], [7.998, 2.618, 22.578], [9.788, 9.744, 20.617], [0.226, 6.112, 22.777], [10.408, 4.359, 24.592], [1.475, 0.756, 20.942], [1.341, 0.861, 23.068], [9.256, 6.108, 24.164], [10.256, 9.556, 17.006], [8.37, 7.679, 17.316], [6.59, 7.861, 23.06], [6.154, 6.329, 17.742], [6.176, 6.001, 19.879], [9.455, 7.825, 20.946], [8.205, 9.105, 15.149], [2.749, 2.607, 22.586], [9.851, 5.931, 20.516], [5.471, 2.611, 22.773], [0.655, 2.601, 20.147], [6.778, 6.749, 14.702], [6.996, 4.531, 16.305], [4.208, 7.227, 15.294], [0.814, 9.454, 19.309], [2.576, 1.21, 17.116], [8.227, 5.852, 19.191], [5.725, 5.244, 12.154], [2.929, 7.912, 19.019], [2.813, 9.124, 16.604], [4.294, 5.575, 19.889], [8.343, 7.582, 14.107], [1.575, 3.642, 16.215], [10.155, 7.533, 13.197], [8.049, 4.327, 12.903], [1.268, 5.711, 14.128], [0.41, 5.1, 15.729], [5.291, 5.81, 15.978], [9.693, 4.696, 17.262], [0.256, 1.464, 16.372], [6.221, 9.839, 17.757], [3.736, 8.959, 14.586], [4.708, 9.102, 13.069], [8.188, 5.811, 17.239], [6.39, 0.37, 13.097], [0.093, 2.076, 18.382], [4.073, 4.875, 16.995], [8.381, 9.575, 17.162]]}, "structure_after_r2SCAN": {"cell_angstrom": [10.5, 10.5, 30.0], "elements": "O O O O O O O O Si O Si O O O Si O Si O O Si O Si O O Si Si Si O O O Si O O O Si O Si O O O Si O O O O O O O O Si Si Si Si O Si O O O O Si O O Si O Si O Si O O O Si Si Hf O O Hf Hf O O O O Hf O O O O O Hf O Hf O O O O Hf O O Hf O Hf O Hf O O O O O O Hf O O O O Hf Hf Hf O Hf O O Hf O O O Hf O Hf O O O Hf Hf O O Hf O Hf O O O Hf O Hf O O O O O O O O O O Ta O O O O Ta Ta O Pr O Ta O Ta Pr O O Ta", "tags": "00101010110110110010100000011110010101010110100010100010111100111010101121212222121221211112112121121212221122221211212211212212212211211112121111111111111111111111111111", "positions_angstrom": [[5.346, 7.885, 5.726], [6.791, 5.822, 6.126], [8.561, 9.282, 10.027], [0.037, 2.566, 6.942], [8.115, 6.817, 11.556], [3.437, 4.273, 8.361], [7.174, 2.779, 14.523], [1.665, 0.792, 5.973], [8.538, 3.26, 13.784], [6.773, 0.568, 10.798], [1.586, 2.216, 6.736], [7.379, 4.729, 10.24], [9.24, 1.272, 10.218], [2.336, 8.826, 7.472], [7.952, 0.327, 9.754], [1.778, 3.592, 10.114], [7.77, 0.373, 6.574], [4.191, 5.452, 6.102], [7.652, 8.996, 12.496], [1.474, 7.513, 7.948], [5.21, 2.712, 12.638], [8.383, 5.905, 6.396], [7.542, 0.557, 8.17], [5.347, 9.317, 7.922], [9.937, 8.491, 6.186], [5.214, 8.133, 9.037], [2.143, 9.734, 6.111], [0.72, 5.608, 11.68], [9.458, 6.761, 15.307], [3.951, 8.269, 10.006], [9.808, 1.667, 11.667], [5.153, 6.782, 8.121], [8.458, 3.424, 8.261], [3.435, 4.184, 12.316], [2.932, 2.97, 9.176], [2.771, 1.518, 12.369], [5.375, 6.476, 6.524], [2.178, 9.902, 13.731], [8.534, 5.994, 8.021], [5.028, 10.717, 15.156], [9.028, 3.075, 6.763], [0.313, 0.588, 12.313], [10.003, 4.832, 9.707], [8.937, 9.77, 6.275], [2.282, 7.558, 12.09], [9.098, 7.178, 5.649], [3.725, 9.862, 5.67], [1.899, 6.135, 7.169], [8.652, 1.879, 12.809], [8.52, 4.809, 9.131], [7.685, 8.321, 10.995], [2.922, 4.879, 6.93], [5.168, 9.394, 6.293], [10.449, 7.977, 7.64], [1.865, 0.156, 12.328], [0.84, 8.941, 5.407], [6.394, 7.995, 10.106], [10.467, 3.121, 11.719], [2.125, 9.831, 10.962], [0.528, 4.313, 10.806], [6.382, 10.398, 5.86], [2.355, 1.893, 8.122], [2.495, 8.276, 10.647], [4.017, 2.41, 10.228], [4.922, 4.366, 13.02], [8.192, 1.866, 6.066], [3.751, 2.644, 11.808], [2.261, 3.598, 6.138], [1.588, 7.465, 9.562], [8.988, 4.465, 5.911], [0.97, 6.798, 12.708], [7.395, 5.369, 11.722], [4.324, 3.439, 23.982], [7.66, 3.545, 18.366], [3.035, 5.192, 24.352], [6.576, 10.526, 19.645], [1.659, 5.191, 22.882], [0.537, 10.442, 22.586], [8.316, 6.934, 22.392], [8.311, 10.436, 22.391], [6.934, 1.675, 20.673], [4.321, 10.439, 23.983], [9.776, 3.538, 14.759], [5.79, 6.94, 22.584], [5.475, 8.689, 24.403], [9.759, 4.653, 20.281], [3.063, 10.44, 22.4], [3.359, 3.641, 17.382], [2.763, 3.795, 19.15], [2.783, 6.988, 20.153], [8.535, 1.536, 16.517], [8.281, 8.688, 24.344], [9.675, 2.02, 20.558], [8.605, 10.43, 18.999], [1.658, 8.692, 22.884], [6.56, 8.694, 20.499], [3.03, 1.69, 24.354], [4.442, 0.564, 17.106], [1.529, 5.475, 20.769], [4.327, 6.939, 23.98], [2.062, 8.707, 20.952], [6.91, 5.191, 22.877], [4.984, 4.8, 14.545], [10.721, 8.692, 24.407], [5.477, 5.19, 24.405], [3.033, 8.692, 24.356], [4.562, 10.963, 19.261], [5.212, 2.542, 17.02], [9.569, 10.439, 23.975], [3.066, 6.943, 22.399], [0.539, 3.442, 22.586], [5.785, 10.442, 22.587], [1.548, 7.165, 16.482], [9.571, 3.441, 23.976], [7.101, 3.01, 16.595], [2.842, 10.398, 20.214], [5.473, 1.691, 24.407], [8.169, 3.412, 20.255], [8.28, 1.692, 24.34], [10.72, 1.69, 24.404], [1.6, 8.837, 17.644], [6.98, 5.126, 20.739], [8.282, 5.193, 24.353], [0.982, 7.278, 18.997], [6.902, 1.691, 22.875], [8.313, 3.448, 22.392], [10.087, 10.549, 20.452], [0.542, 6.942, 22.591], [10.724, 5.189, 24.406], [1.743, 1.544, 20.775], [1.656, 1.691, 22.882], [9.571, 6.938, 23.978], [10.479, 10.118, 16.833], [8.482, 8.288, 17.095], [6.905, 8.691, 22.874], [6.376, 6.826, 17.59], [6.459, 6.775, 19.73], [9.752, 8.628, 20.774], [8.378, 9.716, 14.937], [3.065, 3.437, 22.4], [10.105, 6.726, 20.348], [5.787, 3.442, 22.586], [0.933, 3.383, 20.015], [7.004, 7.217, 14.704], [7.213, 5.033, 16.123], [4.395, 7.6, 15.135], [1.105, 10.264, 19.119], [2.805, 1.719, 16.985], [8.492, 6.624, 19.025], [5.846, 5.381, 12.174], [3.208, 8.711, 18.841], [3.054, 9.667, 16.402], [4.571, 6.398, 19.759], [8.528, 8.076, 14.067], [1.788, 4.188, 16.189], [10.212, 7.795, 13.01], [8.249, 4.533, 12.796], [1.357, 6.038, 14.064], [0.698, 5.714, 15.806], [5.468, 6.201, 15.856], [9.911, 5.307, 17.233], [0.461, 2.045, 16.292], [6.512, 10.474, 17.58], [3.882, 9.328, 14.479], [4.786, 9.493, 12.92], [8.364, 6.39, 17.066], [6.543, 0.608, 13.105], [0.344, 2.818, 18.296], [4.261, 5.415, 16.982], [8.586, 10.17, 17.02]]}, "notes_on_the_results": {"known_limit": "Where our DFT code holds a lanthanide's 4f shell in the core, it uses pslibrary's PAW files with an added f projector. That projector was set by agreement with VASP, so a repeat in VASP isn't wholly independent. "}, "run_times": ["melt and quench of 2 cells with the learned potential PET-MAD, 64 runs (170 atoms): 3,091 to 5,997 s each on 4 vCPUs (AMD EPYC, Intel Xeon).", "r²SCAN relaxation in our DFT code, 128 runs (170 atoms): 136 to 836 s each on 16 vCPUs (AMD EPYC, Intel Xeon).", "HSE06 single point in our DFT code, 4 runs (170 atoms): 491 to 578 s each on 16 vCPUs (AMD EPYC)."]}